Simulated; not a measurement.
{"formula": "Sc6Ru5Sn", "space_group": "Immm", "property": "plasma frequency and Fermi velocity", "method": {"name": "r²SCAN", "program": "The DFT code and BoltzTraP2 26.3.1", "known_error": "In our tests on 28 metals, its plasma frequencies missed the measured ones by 13% in the median and were mostly too high, most of all in the magnets Fe and FeSn, at 1.7 and 2.6 times the measured."}, "notes": ["BoltzTraP2 interpolated the bands from 3112 irreducible k-points. The sums over the Fermi surface are at 300 K, without spin–orbit coupling. The plasma frequency is Drude's, unscreened. All electrons are taken to have one mean free path λ, which isn't calculated. Correlations that make electrons heavier are left out."], "structure": {"cell": {"a": 4.564, "b": 6.613, "c": 13.639}, "sites": [["Sc", "4g", 0, 0.2254, 0], ["Sc", "8l", 0, 0.2623, 0.3256], ["Ru", "2b", 0, 0.5, 0.5], ["Ru", "4i", 0, 0, 0.1682], ["Ru", "4j", 0.5, 0, 0.3391], ["Sn", "2c", 0.5, 0.5, 0]], "relaxed_in": "r²SCAN", "starting_structure": "a calculated one from the Alexandria database"}, "values": {"plasma_frequency_eV": 3.75, "rms_fermi_velocity_1e5_m_per_s": 5.46, "resistivity_times_mean_free_path_1e-16_ohm_m2": 20.2, "lowest_plasma_frequency_eV": 2.77, "highest_plasma_frequency_eV": 5.0, "resistivity_times_mean_free_path_along_best_axis_1e-16_ohm_m2": 12.2, "resistivity_times_mean_free_path_along_worst_axis_1e-16_ohm_m2": 33.9}, "ground_state": {"method": "r²SCAN", "program": "dft", "energy_above_hull_meV_per_atom": 0, "magnetic_order": "none"}, "notes_on_the_results": {"notes": ["The plasma frequency is 5.00 eV along b, 3.11 along a and 2.77 along c, with a root mean square of 3.75. On their own k-mesh, these sums have 0.31 states per eV and atom at the Fermi level.", "The resistivity times λ is 12.2 × 10⁻¹⁶ Ω m² along b, 26.7 along a and 33.9 along c, with a harmonic mean of 20.2."]}, "run_times": {"this_property": ["r²SCAN single point with band energies, 11 runs (12 atoms, 240 k-points): from 7 s (bands at 66 k-points) to 35 s (bands at 1,173 k-points) on 16 vCPUs (AMD EPYC), summing to 4.5 min.", "BoltzTraP2, band interpolation and Boltzmann transport, 5 runs (12 atoms, 5 bands): from 4 s (66 irreducible k-points) to 67 s (3,112 irreducible k-points) on 4 vCPUs (AMD EPYC), summing to 92 s.", "Together these used 78 vCPU-minutes."]}}